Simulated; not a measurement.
{"formula": "SrRuAl4", "space_group": "Pmma", "property": "electric field gradients and quadrupole couplings", "method": {"name": "r²SCAN", "program": "dft", "known_error": "In our tests on 74 crystals, 83 quadrupole couplings of various elements lay typically 10% from the measured ones, and within 25% four times in five, though small ones can be far off."}, "notes": ["The gradients are for atoms at rest. Vzz is the tensor's principal value of largest size. A coupling is the size of eQVzz/h, for the isotope's tabulated quadrupole moment Q (Stone, IAEA, INDC(NDS)-0833, 2021). A site's number counts its element's sites in the structure's order."], "caution": "Some of these results are doubtful; see the notes after them.", "values": {"sites": {"Sr": {"Vzz_1e21_V_per_m2": -4.26, "asymmetry": 0.8, "isotope": "87Sr", "quadrupole_coupling_size_MHz": 31.4, "highest_NQR_line_MHz": 4.95}, "Ru": {"Vzz_1e21_V_per_m2": 2.53, "asymmetry": 0.23, "isotope": "101Ru", "quadrupole_coupling_size_MHz": 28.1, "highest_NQR_line_MHz": 8.34}, "Al1": {"Vzz_1e21_V_per_m2": -6.48, "asymmetry": 0.2, "Vzz_axis": "towards a neighbouring Ru", "isotope": "27Al", "quadrupole_coupling_size_MHz": 23.0, "highest_NQR_line_MHz": 6.83}, "Al2": {"Vzz_1e21_V_per_m2": 1.97, "asymmetry": 0.07, "Vzz_axis": "along a", "isotope": "27Al", "quadrupole_coupling_size_MHz": 6.97, "highest_NQR_line_MHz": 2.09}, "Al3": {"Vzz_1e21_V_per_m2": -2.59, "asymmetry": 0.96, "Vzz_axis": "along b", "isotope": "27Al", "quadrupole_coupling_size_MHz": 9.17, "highest_NQR_line_MHz": 2.44}}}, "structure": {"cell": {"a": 7.872, "b": 4.143, "c": 7.405}, "sites": [["Sr", "2e", 0.25, 0, 0.3896], ["Ru", "2e", 0.25, 0, 0.821], ["Al", "2a", 0, 0, 0], ["Al", "2f", 0.25, 0.5, 0.0483], ["Al", "4j", 0.0726, 0.5, 0.7287]], "relaxed_in": "r²SCAN", "starting_structure": "a calculated one from the Alexandria database"}, "ground_state": {"method": "r²SCAN", "program": "dft", "energy_above_hull_meV_per_atom": 86, "magnetic_order": "none"}, "notes_on_the_results": {"notes": ["By Löwdin's projections, Al1's p orbital along the axis of Vzz holds 0.81 electrons, and the two across it 0.61 each on average; Al2's p orbital along the axis of Vzz holds 0.65 electrons, and the two across it 0.75 each on average; Al3's p orbital along the axis of Vzz holds 0.78 electrons, and the two across it 0.66 each on average. These counts move charge from anions to cations, so they compare only between sites with like neighbours, and to about 0.03 electron. In our tests such counts followed large changes of a gradient, but not always those of about 10%.", "At Sr and Ru, a coarser mesh of k-points may change the gradient by up to a quarter, or by 0.04 × 10²¹ V/m² where it is small.", "Where the asymmetry is near 1, Vzz's sign and axis say little."]}, "run_times": {"this_property": ["r²SCAN single point with electric field gradients (12 atoms, 792 k-points): 10 s on 16 vCPUs (AMD EPYC).", "r²SCAN single point with electric field gradients (12 atoms, 360 k-points): 16 s on 4 vCPUs (AMD EPYC).", "r²SCAN single point (12 atoms, 360 k-points): 23 s on 4 vCPUs (AMD EPYC).", "Together these used 5.3 vCPU-minutes."]}}